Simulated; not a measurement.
{"formula": "MnFe2Sb2(PO4)6", "space_group": "R-3", "property": "Bader charges", "method": {"name": "r²SCAN+U (U = 1.7 eV on Mn and 2.5 eV on Fe), with Bader's analysis of the density", "program": "our DFT code", "known_error": "In our tests on over 100 crystals, our DFT code's and VASP's mean charges of an element differed by 0.01 e in the median, and by about 0.3 e at most, in perchlorates, where our DFT code's match a calculation with all the electrons."}, "notes": ["Sites are numbered by element in the order of the structure's list, and are given only where an element's atoms differ by 0.05 e or more.", "A Bader charge is not an oxidation state: in a salt it's usually smaller, and in an alloy it also counts how the atoms share the space.", "Our own script averages the atoms' charges, and gives any maximum of the density on a bond between two like atoms of a non-metal or metalloid to those atoms.", "The values leave out spin–orbit coupling.", "The remaining notes are on the crystal's structure and ground state.", "In our tests on oxides, the gap in r²SCAN with a U missed measured ones by 0.5 eV on average, and was about as often too wide as too narrow.", "r²SCAN+U can choose the wrong magnetic order, or give one to a crystal that really has none."], "values": {"mean_charges_e": {"Mn": 1.64, "Fe": 2.09, "Sb": 3.29, "P": 3.9, "O": -1.49}, "charges_of_unlike_sites_e": {"O1": -1.5, "O2": -1.52, "O3": -1.49, "O4": -1.47}, "mean_basin_volumes_Å3": {"Mn": 12.2, "Fe": 7.5, "Sb": 8.4, "P": 2.8, "O": 15.4}}, "structure": {"cell": {"a": 8.367, "c": 21.799}, "sites": [["Mn", "3a", 0, 0, 0], ["Fe", "6c", 0, 0, 0.1461], ["Sb", "6c", 0, 0, 0.3545], ["P", "18f", 0.0067, 0.2943, 0.7492], ["O", "18f", 0.0016, 0.2002, 0.8084], ["O", "18f", 0.026, 0.191, 0.0804], ["O", "18f", 0.0744, 0.2206, 0.6953], ["O", "18f", 0.0799, 0.2194, 0.405]], "relaxed_in": "r²SCAN+U (U = 1.7 eV on Mn and 2.5 eV on Fe)", "starting_structure": "a calculated one from the Materials Project"}, "ground_state": {"method": "r²SCAN+U", "program": "our DFT code", "energy_above_hull_meV_per_atom": 0, "magnetic_order": "ferrimagnetic"}, "notes_on_the_results": {"notes": ["The basins leave out 2% of the cell, where the density is under 0.001 electrons per bohr³."]}, "run_times": {"this_property": ["Our DFT code, r²SCAN+U single point with Bader charges (35 atoms, 98 k-points, spin-polarised): 46 s on 16 vCPUs (AMD EPYC)."]}}